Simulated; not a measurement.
{"formula": "Rh2ZrGa", "space_group": "I4/mmm", "property": "relaxed structure and formation energy", "method": {"name": "r²SCAN", "program": "dft", "known_error": "On alloys and other crystals with few anions or none in our tests, it missed measured formation enthalpies by 0.05 eV per atom and volumes by 1.5% on average. Its competing phases and elements may have used one too. Put on one zero, their energies agreed within 0.13 meV per atom in nine of ten, but about one magnetic run in fifty ended in another state."}, "notes": ["A learned potential took the relaxation's first steps, and DFT finished it. No distortion of lower symmetry was looked for, except any that an order of spins or orbitals brings, so the crystal may be unstable against one.", "The hull is built from a list of measured and predicted phases of these elements, in the same method. Most of those were relaxed by a learned potential and then loosely by DFT, which in a few left the potential's cell as it was.", "In our tests the cohesive energies of 22 transition metals missed by 0.4 eV per atom on average, and a compound carries its elements' errors in proportion.", "The states at the Fermi level are averaged over about 0.1 eV.", "The formation energy is relative to fcc Rh, ω-Zr (lower in r²SCAN than its usual form) and α-Ga."], "values": {"formation_energy_eV_per_atom": -0.945, "energy_above_hull_meV_per_atom": 0, "cohesive_energy_eV_per_atom": 5.8, "band_gap_eV": 0.0, "states_at_fermi_level_per_eV_per_atom": 0.26, "unenhanced_sommerfeld_coefficient_mJ_per_K2_per_mol_of_atoms": 0.6, "density_g_per_cm3": 9.82, "volume_Å3_per_atom": 15.51, "magnetic_order": "none", "dimensions_of_bonding": 3, "is_polar": false, "nearest_neighbours_Å": {"Rh–Ga": 2.74, "Rh–Zr": 2.74}, "neighbours": {"Rh": "4 Zr at 2.74 Å, 4 Ga at 2.74 Å and 4 Rh at 2.99 Å [cuboctahedron]", "Zr": "8 Rh at 2.74 Å and 4 Ga at 2.99 Å [cuboctahedron]", "Ga": "8 Rh at 2.74 Å and 4 Zr at 2.99 Å [cuboctahedron]"}, "lowest_mixture_of_other_formulas": [{"formula": "Zr2Rh5Ga", "space_group": "Pbam", "share_of_atoms": 0.471, "formation_energy_eV_per_atom": -0.903, "structure_is_from": "Alexandria"}, {"formula": "ZrRhGa", "space_group": "P-62m", "share_of_atoms": 0.353, "formation_energy_eV_per_atom": -0.9, "structure_is_from": "the Materials Project"}, {"formula": "ZrRh6Ga5", "space_group": "Cmmm", "share_of_atoms": 0.176, "formation_energy_eV_per_atom": -0.794, "structure_is_from": "Alexandria"}], "energy_above_that_mixture_meV_per_atom": -63}, "structure": {"cell": {"a": 4.222, "c": 6.96}, "sites": [["Rh", "4d", 0, 0.5, 0.25], ["Zr", "2a", 0, 0, 0], ["Ga", "2b", 0, 0, 0.5]], "relaxed_in": "r²SCAN", "before_relaxation": {"source": "a calculated one from the Open Quantum Materials Database", "space_group": "I4/mmm", "cell": {"a": 4.255, "c": 7.034}, "sites": [["Rh", "4d", 0, 0.5, 0.25], ["Zr", "2a", 0, 0, 0], ["Ga", "2b", 0, 0, 0.5]]}}, "notes_on_the_results": {"notes": ["Another structure of this formula, one from the Materials Project in space group Fm-3m, lies 40 meV per atom above the crystal.", "The relaxed crystal is itself among the listed phases, one from OQMD.", "No lower state came from starting with parallel spins."]}, "run_times": {"relaxation_and_ground_state": ["The learned potential PET-MAD, first guess at the structure, which DFT may not use (4 atoms): 16 s on 4 vCPUs (AMD EPYC).", "r²SCAN single point, 4 runs (4 atoms): from 4 s (144 k-points, spin-polarised) to 8 s (600 k-points, spin-polarised, light settings) on 4 vCPUs (Intel Xeon 6975P-C), summing to 20 s.", "r²SCAN relaxation (4 atoms, 600 k-points, 7 steps): 4 s on one H100 GPU.", "r²SCAN relaxation (4 atoms, 3,456 k-points, 5 steps): 5 s on 16 vCPUs (AMD EPYC).", "r²SCAN single point with band energies (4 atoms, 9×9×9 k-mesh, bands at 301 k-points): 10 s on 4 vCPUs (Intel Xeon 6975P-C).", "Together these used 4.4 vCPU-minutes and 4 s of an H100."]}}